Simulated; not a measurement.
{"formula": "ZnNiGeO4", "space_group": "P4_122", "property": "electric field gradients and quadrupole couplings", "method": {"name": "r²SCAN+U (U = 2.4 eV on Ni)", "program": "our DFT code", "known_error": "In our tests on 74 crystals, none a known magnet or with a U, 83 quadrupole couplings lay typically 10% from the measured ones, but small ones can be far off, and in four salts with nearly degenerate d orbitals Fe's Mössbauer splittings were mostly 1.6 to 3 times too large."}, "notes": ["The gradients are for atoms at rest. Vzz is the tensor's principal value of largest size. A coupling is the size of eQVzz/h, for the isotope's tabulated quadrupole moment Q (Stone, IAEA, INDC(NDS)-0833, 2021). A site's number counts its element's sites in the structure's order.", "The gradient at Ni is less sure than the known error says. In our repeats of gradients over 0.3 × 10²¹ V/m² that passed our other checks, our DFT code's and VASP's sizes differed by over a quarter at 17 of 48 sites of Ni and 12 of 44 of Ir, against 4% of all others.", "The gradients are those of the magnetic state, whose order, uneven filling of the orbitals or slight distortion can give a site a gradient or an asymmetry that the structure's symmetry forbids. Where it makes a site's atoms differ, the largest is given. An NQR line leaves out the hyperfine field of that order, which would split it.", "The remaining notes are on the crystal's structure and ground state.", "In our tests on oxides of divalent Mn or Ni, the gap in r²SCAN with a U was mostly too narrow, by up to 1.8 eV.", "r²SCAN+U can choose the wrong magnetic order, or give one to a crystal that really has none."], "caution": "Some of these results are doubtful; see the notes after them.", "structure": {"cell": {"a": 5.892, "c": 8.237}, "sites": [["Zn", "4c", 0.2478, 0.2478, 0.375], ["Ni", "4a", 0, 0.2507, 0], ["Ge", "4b", 0.5, 0.2463, 0], ["O", "8d", 0.033, 0.2677, 0.7501], ["O", "8d", 0.2684, 0.481, 0.9817]], "relaxed_in": "r²SCAN+U (U = 2.4 eV on Ni)", "starting_structure": "a calculated one from the Open Quantum Materials Database"}, "values": {"sites": {"Zn": {"Vzz_1e21_V_per_m2": 2.62, "asymmetry": 0.98, "isotope": "67Zn", "quadrupole_coupling_size_MHz": 7.72, "highest_NQR_line_MHz": 2.05}, "Ni": {"Vzz_1e21_V_per_m2": -0.43, "asymmetry": 0.5, "isotope": "61Ni", "quadrupole_coupling_size_MHz": 1.67, "highest_NQR_line_MHz": 0.868}, "Ge": {"Vzz_1e21_V_per_m2": 2.1, "asymmetry": 0.68, "isotope": "73Ge", "quadrupole_coupling_size_MHz": 9.94, "highest_NQR_line_MHz": 1.59}, "O1": {"Vzz_1e21_V_per_m2": 5.95, "asymmetry": 0.53, "isotope": "17O", "quadrupole_coupling_size_MHz": 3.68, "highest_NQR_line_MHz": 1.05}, "O2": {"Vzz_1e21_V_per_m2": -5.09, "asymmetry": 0.36, "isotope": "17O", "quadrupole_coupling_size_MHz": 3.15, "highest_NQR_line_MHz": 0.922}}}, "ground_state": {"method": "r²SCAN+U", "program": "our DFT code", "energy_above_hull_meV_per_atom": 0, "magnetic_order": "antiferromagnetic"}, "notes_on_the_results": {"notes": ["Where the asymmetry is near 1, Vzz's sign and axis say little."]}, "run_times": {"this_property": ["Our DFT code, r²SCAN+U single point with electric field gradients (56 atoms, 96 k-points, spin-polarised): 90 s on 16 vCPUs (AMD EPYC)."]}}